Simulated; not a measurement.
{"formula": "Ba6AgAs", "space_group": "P-31c", "property": "relaxed structure and formation energy", "method": {"name": "r²SCAN", "program": "dft", "known_error": "On alloys and other crystals with few anions or none in our tests, it missed measured formation enthalpies by 0.05 eV per atom and volumes by 1.5% on average. Its competing phases and elements may have used any of our builds. Put on one zero, their energies agreed within 0.13 meV per atom in nine of ten, but about one magnetic run in fifty ended in another state."}, "notes": ["A learned potential took the relaxation's first steps, and DFT finished it. No distortion of lower symmetry was looked for, except any that an order of spins or orbitals brings, so the crystal may be unstable against one.", "The hull is built from a list of measured and predicted phases of these elements, in the same method. Most of those were relaxed by a learned potential and then loosely by DFT, which in a few left the potential's cell as it was.", "In our tests the cohesive energies of 22 transition metals missed by 0.4 eV per atom on average, and a compound carries its elements' errors in proportion.", "The states at the Fermi level are averaged over about 0.1 eV.", "The formation energy is relative to bcc Ba, fcc Ag and black As (not its usual form).", "Our list of phases has no other structure of this formula, so none was compared.", "r²SCAN can give a metal moments that are too large, or that the real one lacks, and can choose the wrong order."], "caution": "Some of these results are doubtful; see the notes after them.", "values": {"formation_energy_eV_per_atom": -0.434, "energy_above_hull_meV_per_atom": 55, "cohesive_energy_eV_per_atom": 2.68, "band_gap_eV": 0.0, "states_at_fermi_level_per_eV_per_atom": 0.6, "unenhanced_sommerfeld_coefficient_mJ_per_K2_per_mol_of_atoms": 1.42, "density_g_per_cm3": 3.75, "volume_Å3_per_atom": 55.72, "magnetic_order": "ferromagnetic", "kind_of_order_is_decided_in_this_method": false, "net_moment_μB_per_formula_unit": 0.05, "dimensions_of_bonding": 3, "is_polar": false, "nearest_neighbours_Å": {"Ba–As": 3.25, "Ba–Ag": 3.39}, "neighbours": {"Ba": "1 As at 3.25 Å and 1 Ag at 3.39 Å (As–Ba–Ag 133°)", "Ag": "6 Ba at 3.39 Å [octahedron]", "As": "6 Ba at 3.25 Å [AsBa₆ octahedron]"}, "lowest_mixture_of_other_formulas": [{"formula": "Ba", "share_of_atoms": 0.417}, {"formula": "Ba5As3", "space_group": "P6_3/mcm", "share_of_atoms": 0.333, "formation_energy_eV_per_atom": -1.269, "structure_is_from": "the Materials Project"}, {"formula": "BaAg", "space_group": "Pnma", "share_of_atoms": 0.25, "formation_energy_eV_per_atom": -0.267, "structure_is_from": "the Materials Project"}], "energy_above_that_mixture_meV_per_atom": 55}, "structure": {"cell": {"a": 8.114, "c": 15.636}, "sites": [["Ba", "12i", 0.0009, 0.3223, 0.6235], ["Ag", "2c", "1/3", "2/3", 0.25], ["As", "2b", 0, 0, 0]], "relaxed_in": "r²SCAN", "before_relaxation": {"source": "a calculated one from the Alexandria database", "space_group": "P-31c", "cell": {"a": 8.119, "c": 15.592}, "sites": [["Ba", "12i", 0.0017, 0.3268, 0.6223], ["Ag", "2c", "1/3", "2/3", 0.25], ["As", "2b", 0, 0, 0]]}}, "notes_on_the_results": {"notes": ["The magnetic order is undecided, since no order with opposed spins was tried."]}, "run_times": {"relaxation_and_ground_state": ["The learned potential PET-MAD, first guess at the structure, which DFT may not use (16 atoms): 13 s on 4 vCPUs (Intel Xeon).", "r²SCAN single point, 2 runs (16 atoms): 30 s (48 k-points, light settings) and 32 s (12 k-points, spin-polarised) on 4 vCPUs.", "r²SCAN single point, 2 runs (16 atoms, 48 k-points, spin-polarised, light settings): 39 to 58 s each on 16 vCPUs (Intel Xeon).", "r²SCAN relaxation, 4 runs (16 atoms): from 15 s (144 k-points, 2 steps) to 2.4 min (48 k-points, spin-polarised, 6 steps) on 16 vCPUs, summing to 4.0 min.", "r²SCAN single point with band energies (16 atoms, 144 k-points, bands at 51 k-points, spin-polarised): 3.1 min on 16 vCPUs (Intel Xeon).", "Together these used 2.4 vCPU-hours."]}}